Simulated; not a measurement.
{"formula": "Mn2Fe3Cr(PO4)6", "space_group": "P1", "property": "effective masses", "method": {"name": "r²SCAN+U without spin–orbit coupling or phonons, as the bare bands' conductivity masses, averaged over each edge's carriers at 300 K", "program": "The DFT code and BoltzTraP2 26.3.1"}, "notes": ["A carrier's mass is the harmonic mean over directions.", "The distance to the next band is the least at one k-point, among the states within 0.1 eV of the edge.", "A density-of-states mass is that of one band with both spins which would hold as many carriers.", "The moments are held in their order, which a real crystal may have lost at 300 K. Another order, even of nearly the same energy, can halve or double a heavy mass.", "Values are capped at 50 mₑ. A heavier mass is only rough, and the interpolation's noise can make it far too light.", "These masses can depend strongly on the U, and with the same U two codes differed by a quarter in one of our tests. Real carriers in such a crystal may hop as small polarons, which are left out.", "The remaining notes are on the crystal's structure and ground state.", "In our tests on oxides, the gap in r²SCAN with a U missed measured ones by 0.5 eV on average, and was about as often too wide as too narrow.", "r²SCAN+U can choose the wrong magnetic order, or give one to a crystal that really has none.", "With a U, an order of the d orbitals can distort a crystal far more than it really does."], "caution": "Some of these results are doubtful; see the notes after them.", "structure": {"cell": {"a": 8.367, "b": 8.392, "c": 8.523, "alpha": 118.92, "beta": 91.07, "gamma": 118.9}, "sites": [["Mn", "1a", 0, 0, 0], ["Mn", "1a", 0.4975, 0.0009, 0.5029], ["Fe", "1a", 0.1425, 0.6996, 0.8456], ["Fe", "1a", 0.3588, 0.2891, 0.6463], ["Fe", "1a", 0.8568, 0.2949, 0.1476], ["Cr", "1a", 0.6413, 0.7126, 0.3562], ["P", "1a", 0.0378, 0.793, 0.2462], ["P", "1a", 0.2526, 0.5029, 0.4549], ["P", "1a", 0.451, 0.2103, 0.9645], ["P", "1a", 0.5518, 0.7856, 0.0385], ["P", "1a", 0.7506, 0.4963, 0.5399], ["P", "1a", 0.9568, 0.1944, 0.7451], ["O", "1a", 0.0407, 0.8309, 0.0831], ["O", "1a", 0.0907, 0.3219, 0.2617], ["O", "1a", 0.1127, 0.1681, 0.6789], ["O", "1a", 0.1947, 0.6306, 0.612], ["O", "1a", 0.2359, 0.9652, 0.4023], ["O", "1a", 0.2467, 0.0353, 0.9499], ["O", "1a", 0.3239, 0.3928, 0.5028], ["O", "1a", 0.3901, 0.8101, 0.9998], ["O", "1a", 0.4144, 0.6793, 0.4308], ["O", "1a", 0.4382, 0.1702, 0.7672], ["O", "1a", 0.4944, 0.4325, 0.1214], ["O", "1a", 0.5157, 0.5683, 0.8877], ["O", "1a", 0.5733, 0.8282, 0.24], ["O", "1a", 0.5899, 0.3153, 0.5554], ["O", "1a", 0.6018, 0.1742, 0.0089], ["O", "1a", 0.6816, 0.6149, 0.4954], ["O", "1a", 0.7534, 0.9655, 0.0558], ["O", "1a", 0.7553, 0.0157, 0.5886], ["O", "1a", 0.8215, 0.3866, 0.3881], ["O", "1a", 0.8788, 0.8141, 0.3185], ["O", "1a", 0.9104, 0.6808, 0.7344], ["O", "1a", 0.9482, 0.1622, 0.9124], ["O", "1a", 0.9923, 0.415, 0.8073], ["O", "1a", 0.9969, 0.5676, 0.1686]], "relaxed_in": "r²SCAN+U (U = 1.7 eV on Mn, 2.5 eV on Fe and 1 eV on Cr)", "starting_structure": "a calculated one from the Materials Project"}, "values": {"electron_mass_mₑ": 10, "electron_masses_by_direction_mₑ": {"at 10° from b": 4.2, "at 10° from [10−1]": 26, "at 2° from [111]": "over 50"}, "electron_density_of_states_mass_mₑ": 6.5, "effective_density_of_conduction_states_at_300_K_per_cm3": 4.2e+20, "conduction_bottom_at": "Γ", "distance_to_the_next_conduction_band_of_its_spin_eV": 0.07, "distance_to_the_conduction_bottom_of_the_other_spin_eV": 1.99, "hole_mass_mₑ": 2.9, "hole_masses_by_direction_mₑ": {"at 3° from [1−10]": 1.2, "at 4° from [110]": 5.5, "at 5° from the normal to the ab plane": 31}, "hole_density_of_states_mass_mₑ": 2.9, "effective_density_of_valence_states_at_300_K_per_cm3": 1.2e+20, "valence_top_at": "Γ", "distance_to_the_next_valence_band_of_its_spin_eV": 0.16, "distance_to_the_valence_top_of_the_other_spin_eV": 0.56}, "ground_state": {"method": "r²SCAN+U", "program": "dft", "energy_above_hull_meV_per_atom": 49, "magnetic_order": "ferrimagnetic", "kind_of_order_is_decided_in_this_method": false}, "notes_on_the_results": {"notes": ["Electrons, whose edge lies at Γ: 4.22 mₑ at 10° from b, 26.3 at 10° from [10−1] and 57 at 2° from [111], with a harmonic mean of 10.2. Their density-of-states mass, that of one band with both spins which would hold as many carriers as all their valleys do, is 6.53 mₑ. At the edge's own wavevector, the next band of its spin lies 0.19 eV higher. Among the states within 0.1 eV of the edge, that vertical distance falls to about 0.07 eV. The other spin's edge lies about 1.99 eV higher.", "The gap of these bands, 0.17 eV, is well under HSE06's, 1.17, but HSE06 can overstate the gaps of such compounds, so either may be the nearer.", "The real crystal may be a metal, without these band edges.", "The remaining notes are on the crystal's structure and ground state.", "The crystal's relaxation began in space group R3 with 36 atoms in the primitive cell, and didn't keep that symmetry.", "The magnetic order is undecided, since the lowest states are too close to rank with confidence."], "on_the_method": {"known_error": "We have no test on magnets or on bands as narrow as its electrons', whose masses depend strongly on the functional and the U, and whose real carriers often hop as small polarons."}}, "run_times": {"this_property": ["r²SCAN+U single point with band energies, 6 runs (36 atoms, 120 k-points, spin-polarised): from 1.8 min (bands at 1 k-point) to 6.9 min (bands at 320 k-points) on 16 vCPUs (AMD EPYC), summing to 26 min.", "BoltzTraP2, band interpolation and Boltzmann transport (36 atoms, 5 bands, 588 irreducible k-points): 8 s on 4 vCPUs (Intel Xeon).", "Together these used 7.0 vCPU-hours."]}}